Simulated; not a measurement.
{"property": "binding energies and charge levels of a defect pair", "host": "wurtzite GaN", "formula": "GaN", "space_group": "P6_3mc", "defect": "In on a site of Ga next to Zn on a site of Ga", "symbol": "In_Ga–Zn_Ga", "method": "The defects' values and the gaps are calculated by DFT, and not measured. The main ones are the hybrid HSE06's, with r²SCAN's beside them where those were obtained. The program is the DFT code (and for some runs version 0.2.0), a plane-wave PAW code, at 420 eV, with one mean-value k-point in each supercell. In every functional the cell is held at r²SCAN's lattice, and the host's sites and the distances between them are r²SCAN's. At each charge r²SCAN relaxed many starts in the small cell (sites, bonds made or broken, spins and random moves), and the best of those in the main cell. HSE06 then relaxed the best few at the charges that might be stable, with further starts where a carrier might settle on one atom. Charged cells have Kumagai and Oba's correction (Phys. Rev. B 89, 195205), by our own code, with the static permittivity. Band edges are the perfect crystal's in the same functional, a hybrid's from a coarse mesh plus r²SCAN's change to a fine one, and they aren't shifted to the measured gap. As a check of the size, r²SCAN's lowest structures were relaxed again in the large cell. There is no spin–orbit coupling, dispersion term or vibrational energy. Each run's spin is collinear and fixed. Open shells with no net spin were tried only on dangling bonds in a covalent crystal, or where some moments had turned over by themselves. Holes on separate anions were mostly tried only with parallel spins, so their net spin is undecided.", "known_error": "Against 60 measured levels of pairs, most of them in Si and none a deep one in an oxide, this method's HSE06 missed by 0.09 eV on average and by at most 0.42, so close levels or spins may be in the wrong order, and 14 of the 60 came out metastable or at or beyond a band's edge. Against 18 measured binding energies HSE06 missed by 0.21 eV on average and by at most 0.74, nearly always binding too strongly. Other functionals' values weren't checked against measurements. Levels in wide-gap oxides and nitrides are probably less sure, since they move with the share of exact exchange. The large cell moved about 95% of r²SCAN's levels and bindings by 0.09 eV or less, though it tends to move a layered host's further. Searching 61 defects again, with three times the random moves, found a lower state in HSE06 for 5 of them, by 0.2 to 0.5 eV, and at 7 of 183 stable charges.", "definitions": "The two parts are nearest neighbours of their kinds of site, and an interstitial lies beside its partner or on an atom beside it. A binding energy is the separate parts' energy less the pair's, so it's positive where they attract. At a fixed charge the parts share it in the cheapest way that their counted states allow, which may leave a hole (h⁺) or an electron (e⁻) to the crystal. At a given Fermi level each has its own stable charge, and electrons come and go at that level. A neutral defect is the lowest of its neutral state and its charged ones with their carriers given to the crystal, at the band's edge or self-trapped. Each charge has the lowest sites, shape and spin that were found for it, so a level may join states on unlike sites. Levels are thermodynamic. Stable charges, structures and unlabelled values are HSE06's. A level at or just beyond an edge is of a localised state, and may lie inside the real gap, above all where HSE06's is too narrow. Another functional's values are for the same charges, from its own valence band, and may lie outside its own gap. They're left out where no such state was obtained in it, or its lowest isn't counted. A state isn't counted if a carrier has over 30% of its weight spread on the far half of the atoms, so shallow, hydrogen-like levels are missing, and such a donor or acceptor shows as charged across the gap. Nor is one in which the host breaks down at an extreme charge, by joining its anions with more holes than the parts bring or by further atoms leaving their sites, though most that have a milder charge's shape do count, as do most pairs with v_O at +2. Such states weren't searched in full. A state's energy is its cell's less the perfect cell's, with its electrons exchanged at the valence band's top and no reservoir for its atoms. Its nearest atoms are in Å from its middle. An atom's moment is the spin in its share of the cell, which can be a neighbour's dangling bond's. A small v is a vacancy.", "notes_with_values_in_HSE06_unless_they_name_another_method": [], "band_gap_eV": {"HSE06": 3.2, "r2SCAN": 2.35}, "binding_energies": {"at_fixed_charge": [{"reaction": "In_Ga(0) + Zn_Ga(0) → In_Ga–Zn_Ga(0)", "binding_eV": {"HSE06": 0.04, "r2SCAN": 0.01, "r2SCAN_in_the_large_cell": 0.0}}, {"reaction": "In_Ga(0) + Zn_Ga(-1) → In_Ga–Zn_Ga(-1)", "binding_eV": {"HSE06": -0.01, "r2SCAN": -0.01, "r2SCAN_in_the_large_cell": -0.01}}], "by_fermi_level_in_HSE06": [{"fermi_level": "the valence band's top", "reaction": "In_Ga(0) + Zn_Ga(0) → In_Ga–Zn_Ga(0)", "binding_eV": {"HSE06": 0.04}}, {"fermi_level": "mid-gap", "reaction": "In_Ga(0) + Zn_Ga(-1) → In_Ga–Zn_Ga(-1)", "binding_eV": {"HSE06": -0.01}}, {"fermi_level": "the conduction band's bottom", "reaction": "In_Ga(0) + Zn_Ga(-1) → In_Ga–Zn_Ga(-1)", "binding_eV": {"HSE06": -0.01}}], "between_neutral_defects_in_HSE06": {"binding_eV": {"HSE06": 0.04}, "with_their_carriers_in_the_crystal": []}, "further_apart_in_r2SCAN": {"charge": -1, "about": "Some pairings beyond nearest neighbours, on the nearest pair's kinds of site, each relaxed once at its spin, with no search. A negative energy means that it's bound more strongly.", "pairings": [{"sites_apart_Å": 4.5, "energy_above_the_nearest_pair_eV": {"r2SCAN": -0.03}}, {"sites_apart_Å": 4.5, "energy_above_the_nearest_pair_eV": {"r2SCAN": -0.02}}]}}, "stable_charges_in_HSE06": [0, -1], "charge_transition_levels": [{"transition": "(0/-1)", "above_valence_band_eV": {"HSE06": 0.39, "r2SCAN": 0.22, "r2SCAN_in_the_large_cell": 0.21}, "below_conduction_band_in_HSE06_eV": 2.81}], "parts_alone": {"In_Ga": {"stable_charges_in_HSE06": [0], "charge_transition_levels": []}, "Zn_Ga": {"stable_charges_in_HSE06": [0, -1], "charge_transition_levels": [{"transition": "(0/-1)", "above_valence_band_eV": {"HSE06": 0.34, "r2SCAN": 0.2, "r2SCAN_in_the_large_cell": 0.19}, "below_conduction_band_in_HSE06_eV": 2.86}]}}, "states": [{"method": "HSE06", "charge": 1, "stable_for_fermi_levels_eV": null, "net_spin_μB": 2, "structure": "One In lies on a 4-fold site of Ga, with 4 N at 2.10 to 2.12 Å. One Zn lies on a 4-fold site of Ga, with 4 N at 1.96 to 2.10 Å. Those two atoms are 3.16 Å apart. Its largest moments, in μB, are 0.48 on N, 0.23 on N and 0.17 on N.", "energy_eV": {"HSE06": -1348.93}, "of_which_Kumagai_Oba_correction_eV": 0.153}, {"method": "HSE06", "charge": 0, "stable_for_fermi_levels_eV": [0.0, 0.39], "net_spin_μB": 1, "structure": "One In lies on a 4-fold site of Ga, with 4 N at 2.10 to 2.12 Å. One Zn lies on a 4-fold site of Ga, with 4 N at 1.97 to 2.16 Å. Those two atoms are 3.13 Å apart. Its largest moments, in μB, are 0.52 on N and 0.13 on N.", "energy_eV": {"HSE06": -1349.006}, "of_which_Kumagai_Oba_correction_eV": 0, "nearest_atoms": ["In 0.81 -0.47 -1.25", "Zn -0.81 0.47 1.25", "N 0.87 -0.50 0.86", "N -2.43 -0.51 0.67", "N -0.77 2.36 0.67", "N -0.91 0.52 -1.96", "N 2.53 0.51 -1.96", "N 0.82 -2.45 -1.96", "N -0.76 0.44 3.41"], "next_state_found": {"method": "HSE06", "higher_by_eV": {"HSE06": 0.07}, "net_spin_μB": 1, "structure": "One In lies on a 4-fold site of Ga, with 4 N at 2.08 to 2.11 Å. One Zn lies on a 4-fold site of Ga, with 4 N at 1.97 to 2.16 Å. Those two atoms are 3.23 Å apart. Its largest moments, in μB, are 0.49 on N."}}, {"method": "HSE06", "charge": -1, "stable_for_fermi_levels_eV": [0.39, 3.2], "net_spin_μB": 0, "structure": "One In lies on a 4-fold site of Ga, with 4 N at 2.08 to 2.11 Å. One Zn lies on a 4-fold site of Ga, with 4 N at 2.01 to 2.03 Å. Those two atoms are 3.20 Å apart.", "energy_eV": {"HSE06": -1348.62}, "of_which_Kumagai_Oba_correction_eV": 0.12, "nearest_atoms": ["In -0.80 0.46 -1.31", "Zn 0.80 -0.46 1.31", "N -0.88 0.50 0.77", "N 0.78 -0.45 3.33", "N 2.44 0.50 0.60", "N 0.78 -2.36 0.60", "N 0.92 -0.53 -2.02", "N -2.53 -0.52 -2.02", "N -0.81 2.45 -2.02"]}], "search": {"charges_tried": [-3, -2, -1, 0, 1, 2, 3], "r2SCAN_relaxations_in_the_small_cell": 275, "r2SCAN_relaxations_in_the_main_cell": 13, "HSE06_relaxations": 12}, "host_crystal": {"lattice": "relaxed in r²SCAN", "primitive_cell_Å": ["3.1830 0.0000 0.0000", "-1.5915 2.7566 0.0000", "0.0000 0.0000 5.1833"], "atoms_Å": ["Ga 0.0000 1.8377 0.0001", "Ga 1.5915 0.9189 2.5917", "N 0.0000 1.8377 1.9530", "N 1.5915 0.9189 4.5447"], "static_permittivity_in_r2SCAN_xx_yy_zz": [9.6, 9.6, 10.6], "supercells": {"small": {"atoms": 72, "nearest_image_Å": 9.9}, "main": {"atoms": 156, "nearest_image_Å": 12.6, "matrix": [[3, -1, 1], [-2, -3, 2], [1, -2, -2]], "k_point": [0.23, 0.27, 0.25]}, "large": {"atoms": 312, "nearest_image_Å": 16.4}}}, "run_times": ["search of many r²SCAN relaxations, four at a time, in the small cell, 10 runs (72 atoms): 436 to 869 s each on 16 vCPUs (AMD EPYC).", "r²SCAN relaxation, in the main cell, 18 runs: 41 to 157 s each on 8 vCPUs (AMD EPYC, Intel Xeon).", "HSE06 band edges, in the primitive cell (4 atoms): 11 s on 32 vCPUs (AMD EPYC).", "r²SCAN band edges, in the primitive cell, 2 runs (4 atoms): 6 to 9 s each on 32 vCPUs (AMD EPYC).", "HSE06 relaxation, in the main cell, 13 runs: 6 to 42 s each on one H100.", "r²SCAN relaxation, in the large cell: 58 s on 32 vCPUs (AMD EPYC).", "r²SCAN relaxation, in the large cell, 3 runs: 6 to 9 s each on one H100."]}